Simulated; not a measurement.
{"formula": "Sr5AgO6", "space_group": "C2/m", "property": "altermagnetism and spin splitting", "method": {"name": "r²SCAN", "program": "dft", "known_error": "Its classing of a given order agreed with a second analysis for all 137 antiferromagnets in our tests, so it is as sure as the calculated order and structure."}, "notes": ["These values belong to the calculated collinear order, which may well not be the real one, and another order would have others.", "The remaining notes are on the crystal's structure and ground state.", "r²SCAN can choose the wrong magnetic order, or give one to a crystal that really has none."], "caution": "The crystal's structure or ground state is in some doubt; see the notes after the results.", "structure": {"cell": {"a": 6.353, "b": 10.61, "c": 6.352, "beta": 112.22}, "sites": [["Ag", "2a", 0, 0, 0], ["Sr", "2d", 0, 0.5, 0.5], ["Sr", "4g", 0, 0.3361, 0], ["Sr", "4h", 0, 0.1616, 0.5], ["O", "4i", 0.2633, 0, 0.7289], ["O", "8j", 0.2371, 0.1623, 0.2406]], "relaxed_in": "r²SCAN", "starting_structure": "a calculated one from the Alexandria database"}, "values": {"is_altermagnet": false, "largest_spin_moment_within_a_sphere_μB": 0.32}, "ground_state": {"method": "r²SCAN", "program": "dft", "energy_above_hull_meV_per_atom": 78, "magnetic_order": "antiferromagnetic", "kind_of_order_is_decided_in_this_method": false}, "notes_on_the_results": {"notes": ["In the calculated order, spins are parallel out to 6.18 Å, and opposed in half of the Ag–Ag pairs at 6.35 Å and in all at 7.08 Å. The real crystal's pattern can be another.", "It isn't an altermagnet, since a translation takes one spin's atoms to the other's, which makes the two spins' bands the same at every k-point. None of the orders that were searched is one.", "The remaining notes are on the crystal's structure and ground state.", "The magnetic order is undecided, since the lowest states are too close to rank with confidence.", "The gap depends on the order: in r²SCAN and on the same k-points, another state, with a net moment of 1.0 μB per formula unit, has a gap that is 0.14 eV narrower.", "Without a U, the gap in r²SCAN of a compound with moments on an open d shell can be several times too narrow."]}}